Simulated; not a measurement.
{"fragment": "H", "formula": "H", "covered_by": "PhEt*, 4 in the cell, or 2.4 a nm²", "abbreviations": {"PhEt": "ethylbenzene, C8H10"}, "face": "Ru(10-15)", "about": "Part of a network of reactions for the thermal atomic layer deposition of Ru on itself. The slab was cut from the crystal at rev-vdW-DF2's lattice (a = 2.711, c = 4.276 Å), and is 7.2 Å thick, with its lowest 50% of atoms held. It has narrow (0001) terraces, between steps of both close-packed sorts. In rev-vdW-DF2's tests of this slab with Cl, CO and an adatom, a finer k-mesh than the energies' moved an energy of adsorption by up to 0.01 eV (0.6%), a wider cell (where the site was the same) by 0.01 eV (0.6%), and more held layers by 0.13 eV (7.0%), where the percentages are of those energies' mean size.", "method": "Plane-wave PAW DFT in our DFT code. rev-vdW-DF2 made the structures and vibrations, from starts that learned potentials proposed, and r²SCAN+rVV10, optB88-vdW and RPBE are single points on those structures. optB88-vdW is close kin to rev-vdW-DF2, so their agreement shows little. RPBE has no dispersion, so it binds large fragments too weakly, to the slab and to each other. A star marks what is adsorbed. Energies are electronic, with no zero-point energy unless they say so. PET-MAD ran with D3 dispersion. The slab is Ru100, with its lowest 50 atoms held, in a cell of 1.69 nm² by 25 Å, with a dipole correction. Its k-mesh is 2×2 shifted for structures and 2×2 shifted for energies, which are extrapolated from a Gaussian smearing of 0.2 eV. Each energy had a search for lower electronic states. rev-vdW-DF2's also tested for a magnet, and the other methods have spin only where it found one. In a bond or a structure the slab's atoms are marked (s) and the layer's (l), and z is from the slab's highest atom under the layer alone. Atoms count as bonded within 1.22 times the sum of their covalent radii plus 0.1 Å, and hollows of different stacking aren't told apart. Wavenumbers are with the slab held still, so by the reduced mass the stretch of a bond to one of its atoms is too low, by up to about half where that atom is much the lighter. The layer is held still too, so the stretch of a heavy atom's bond to one of its light atoms can be several times too low. The layer's copies are spectators, and whatever the equation names is added to them. Every structure has that same count, which stay whole on the slab but are arranged anew, and its energy is taken against the layer alone, as its own search arranged it, which needn't be the lowest way. What is added can squeeze the spectators into the rest of a small cell, which can cost more than on a wide face at this coverage. Only a metal atom that is added, bare or in a complex, may bond to spectators, and not if one of its ligands is their like. Any other bond to one counts as another species, and so as another step. Whether such a layer would form, or last at a process's temperature, isn't tested here.", "the_layer_alone_in_rev-vdW-DF2": {"copies_by_their_bonds": {"C to 1 Ru (×5)": 2, "C to 1 Ru (×5); C to 2 Ru": 1, "C to 1 Ru (×6)": 1}}, "known_errors": ["Against 9 binding energies of H, O and small molecules on Ru, Rh and Ir, derived from measurements, the mean absolute error was 0.33 eV (29% of the mean size) in rev-vdW-DF2, 0.49 (43%) in r²SCAN+rVV10, 0.33 (29%) in optB88-vdW and 0.29 (25%) in RPBE. In rev-vdW-DF2, all of them were too strong. RPBE's error is mostly that of NH₃ and two alkanes, which it binds too weakly or not at all. In rev-vdW-DF2, 7 differences between them of over 0.2 eV (0.61 on average) were 25% off, and 100% had the right sign. So rev-vdW-DF2 missed our pass mark (0.2 eV and 25%, with differences under 50% off and 85% right in sign). Trends between faces are barely tested. No measured case had a halogen, a precursor or a large ligand, or was on Mo or a compound.", "That check is of clean faces. Among spectators only two values were checked, water's binding among O on Ru and CO's barrier to burning among O on Rh (with 0.44 of a layer, against the measured 0.5), and the mean absolute error was 0.18 eV (20% of the mean size) in rev-vdW-DF2, 0.33 (37%) in r²SCAN+rVV10, 0.18 (21%) in optB88-vdW and 0.27 (30%) in RPBE. These are too few for a pass.", "A lower arrangement may exist. A fragment that is no step's reactant has seldom had such a start.", "Of 161 random states and tops on covered faces, a search twice as long from another seed found one lower by over 0.1 eV for 29 (18%), by 1.12 eV at most, and only a higher one for 25. It found one for 1 of the 2 that had none.", "In 14 random cases with no spin in the narrower cells, VASP's r²SCAN+rVV10 gave the saddles' heights over their two ends within 0.008 eV of this program's on average (1.0% of their mean size), and 0.04 eV at worst."], "search": "The learned potential PET-MAD relaxed 66 starts, and then 32 changes to the lowest. Some were set aside, as it bonded to a spectator (5 starts); a spectator broke up (4 starts); a spectator rose out of contact with the slab (1 start). Another learned potential relaxed the lowest again. DFT relaxed 4 of the proposed structures.", "reaction": "0.5 H2(g) → H*", "its_energy_eV": {"covered": {"rev-vdW-DF2": -0.67, "r²SCAN+rVV10": -0.74, "optB88-vdW": -0.58, "RPBE": -0.69, "range": "0.16 eV, 24% of their mean size (0.16 eV without RPBE)", "signs": "agree"}, "clean": {"rev-vdW-DF2": -0.64, "r²SCAN+rVV10": -0.76, "optB88-vdW": -0.61, "RPBE": -0.53}}, "rise_from_the_clean_face_eV": {"rev-vdW-DF2": -0.03, "r²SCAN+rVV10": 0.01, "optB88-vdW": 0.03, "RPBE": -0.16, "range": "0.19 eV, of values near zero (0.06 eV without RPBE)", "signs": "too near zero to tell"}, "in_rev-vdW-DF2": {"bonded": "H to 2 Ru", "bonded_on_the_clean_face": "H to 2 Ru", "bonds_to_the_slab_Å": {"H1–Ru(s)": [1.78, 1.78]}, "bader_charge_e": -0.23, "work_function_eV": {"the_layer_alone": 3.4, "with_it": 3.45}, "wavenumbers_cm-1": "322 1144 1378", "to_the_nearest_spectators_Å": ["H1–H(l) 2.03", "H1–C(l) 2.75", "H1–H(l) 3.80"], "structure_Å": "H1 0.00 0.00 0.11; Ru(s) -0.40 -0.44 -1.56; Ru(s) 1.62 0.70 -0.11; H(l) -1.42 -0.41 1.50; C(l) 1.87 0.63 2.02; H(l) -0.42 -3.48 1.57"}, "notes": ["Some of the clean face's values are from a cell of another width."], "run_times": ["a search for a fragment's layers with the learned potential PET-MAD (190 atoms): 4,506 s on 16 vCPUs (AMD EPYC).", "anneals by molecular dynamics, and relaxations with a learned potential, and not DFT (172 atoms): 123 s on one shared H100.", "relaxations with a learned potential, and not DFT, 2 runs (172 to 173 atoms): 2 s each on one shared H100.", "rev-vdW-DF2 relaxation of a slab in our DFT code, 8 runs (172 to 173 atoms): 709 to 1,905 s each on 16 vCPUs (AMD EPYC, Intel Xeon).", "rev-vdW-DF2 single point on a slab in our DFT code, with a search for lower electronic states, 4 runs (172 to 173 atoms): 185 to 1,311 s each on 16 vCPUs (AMD EPYC, Intel Xeon).", "a search for a fragment's poses with the learned potential PET-MAD (101 atoms): 103 s on 16 vCPUs (AMD EPYC).", "a search for a fragment's poses among spectators with the learned potential PET-MAD (173 atoms): 871 s on 16 vCPUs (AMD EPYC).", "r²SCAN+rVV10 single point on a slab in our DFT code, with a search for lower electronic states, 2 runs (172 to 173 atoms): 686 to 1,009 s each on 16 vCPUs (Intel Xeon).", "optB88-vdW single point on a slab in our DFT code, with a search for lower electronic states, 2 runs (172 to 173 atoms): 98 to 99 s each on 16 vCPUs (AMD EPYC, Intel Xeon).", "RPBE single point on a slab in our DFT code, with a search for lower electronic states, 2 runs (172 to 173 atoms): 83 to 106 s each on 16 vCPUs (Intel Xeon).", "rev-vdW-DF2 force constants of an adsorbate by finite differences in our DFT code (173 atoms): 771 s on 16 vCPUs (Intel Xeon)."]}